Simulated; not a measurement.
{"formula": "In3Te4", "space_group": "P-43m", "property": "optical response and colour of a metal", "method": {"name": "r²SCAN+rVV10", "program": "dft", "known_error": "In our tests on 21 metals, its reflectance near 633 nm missed the measured one by 4 percentage points in the median, but by 19 to 28 in copper, TiN and AuAl₂, and in an earlier test by 38 in VN."}, "notes": ["The spectrum is that of independent particles, without local fields or spin–orbit coupling. The free electrons' damping isn't calculated, but taken as 0.1 eV. The transitions between bands are smeared by 0.1 eV, and their lifetimes, which would smooth peaks and dips, are left out.", "A reflectance is a flat surface's at normal incidence, and the colour is that of its mirror reflection in daylight. They and ε are means over polarisations. The film is free-standing and has that mean ε, and the sunlight is AM1.5G. The sphere is far smaller than the wavelength, and a value for a range is a mean over photon energy.", "The lowest plasmon is taken as the first energy at which ε₁ rises through zero with an ε₂ under 2, or under 5 if that zero is sharp. The strongest peak of energy loss can lie far higher."], "caution": "The crystal's structure or ground state is in some doubt; see the notes after the results.", "values": {"unscreened_plasma_energy_of_free_electrons_eV": 3.1, "lowest_plasmon_eV": 0.97, "interband_onset_eV": null, "width_of_clear_window_above_plasmon_eV": 0.0, "reflectance_percent": {"450 nm": 36, "550 nm": 32, "633 nm": 24, "650 nm": 23}, "permittivity_at_633_nm": {"ε1": 8.5, "ε2": 0.19}, "interband_ε2": {"0.5 eV": 5.1, "0.75 eV": 0.02, "1 eV": 1.8, "1.25 eV": 2.7, "1.5 eV": 0.81, "2 eV": 0.09, "3 eV": 11, "5 eV": 10}, "colour_CIELAB": {"L*": 63, "a*": -7, "b*": -7, "C*": 10}, "sunlight_absorbed_by_an_opaque_piece_percent": 69, "daylight_through_a_10_nm_film_percent": 61, "absorption_of_a_small_sphere_in_water_um2_per_um3": {"400 to 700 nm": 5.8, "700 to 1350 nm": 8.3}, "mean_interband_ε2_from_800_to_2500_nm": 1.7}, "structure": {"cell": {"a": 6.364}, "sites": [["In", "3c", 0, 0.5, 0.5], ["Te", "4e", 0.2246, 0.2246, 0.2246]], "relaxed_in": "r²SCAN+rVV10", "starting_structure": "a calculated one from the Alexandria database"}, "ground_state": {"method": "r²SCAN+rVV10", "program": "dft", "energy_above_hull_meV_per_atom": 90, "magnetic_order": "none"}, "notes_on_the_results": {"notes": ["With the transitions between bands, the lowest plasmon lies at 0.97 eV, where the mean ε₁ rises through zero and ε₂, with the free electrons' part, is 2.2. With such a loss a zero counts only if its width is under a fifth of its energy, and this one's width is 0.15 eV, which depends on the assumed damping.", "Up to 8 eV, the mean ε₂ of the transitions between bands has local peaks of 3.5 at 1.2 eV, 14 at 3.6 eV and 13 at 4.6 eV. It is already over 1 at 0.3 eV, the lowest energy that is looked at, so no onset is given. But it falls under 1 higher up. Counting only energies below 5 eV, it stays there longest from 1.48 eV, and that stretch ends at 2.16 eV. It is over 1 at the plasmon, so no clear window, in which it would stay under 1, opens there.", "Between 0.5 and 5 eV, a small sphere of it in water absorbs with its most prominent peak at 0.88 eV, where its cross-section for each volume is 62 μm² per μm³ and ε is −3.5 + 1.5i. The sphere's plasmon needs ε₁ near −3.5 and a small ε₂.", "The remaining notes are on the crystal's structure and ground state.", "Another structure of this formula, one from the Materials Project in space group R-3m, lies 67 meV per atom below the crystal."]}, "run_times": {"this_property": ["r²SCAN+rVV10 single point with independent-particle optics (7 atoms, 256 k-points, 69 empty bands, k·p interpolation between the k-points): 4.6 min on 4 vCPUs (AMD EPYC)."]}}